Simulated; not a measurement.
{"formula": "Ca6SbAs2I3", "space_group": "C2/m", "property": "Mössbauer parameters", "of": {"nucleus": "121Sb"}, "method": {"name": "r²SCAN+rVV10", "program": "dft", "known_error": "In our tests its isomer shifts missed 16 measured ones by 0.5 mm/s on average, and its quadrupole couplings missed 83 measured ones of various elements, three of them Sb's, by 10% in the median."}, "notes": ["The parameters are for atoms at rest. Velocities are for the γ ray of 37.13 keV. The coupling is eQVzz, for the ground level's tabulated quadrupole moment Q of −543 mb (Stone, IAEA, INDC(NDS)-0833, 2021).", "The isomer shift is against InSb, from the density at the nucleus by a straight line that is fitted to the measured shifts of 16 sites. In our tests that line put InSb itself at +0.47 mm/s, and not at zero. How well it ranks similar crystals hasn't been tested.", "Spin–orbit coupling is left out, which can move the gradients at and beside Sb and I. In our tests it moved some heavy elements' by next to nothing, and Bi's in Bi₂Se₃ by over half.", "The remaining notes are on the crystal's structure and ground state.", "The gap in r²SCAN+rVV10 is typically 20 to 30% too narrow, by our tests.", "With spin–orbit coupling a gap in r²SCAN+rVV10 is usually too narrow, so it needn't be nearer the real one than the gap without."], "structure": {"cell": {"a": 7.69, "b": 13.321, "c": 7.852, "beta": 109.03}, "sites": [["Ca", "4i", 0.2814, 0, 0.8013], ["Ca", "8j", 0.24, 0.1738, 0.1989], ["Sb", "2a", 0, 0, 0], ["As", "4g", 0, 0.3334, 0], ["I", "2d", 0, 0.5, 0.5], ["I", "4h", 0, 0.1662, 0.5]], "relaxed_in": "r²SCAN+rVV10", "starting_structure": "a calculated one from the Alexandria database"}, "values": {"sites": {"Sb": {"isomer_shift_mm_per_s": 1.68, "quadrupole_coupling_mm_per_s": -1.84, "Vzz_1e21_V_per_m2": 4.19, "asymmetry": 0.03, "Vzz_axis": "at 60° to its shortest bond (to Ca)"}}}, "ground_state": {"method": "r²SCAN+rVV10", "program": "dft", "energy_above_hull_meV_per_atom": 10, "magnetic_order": "none"}, "notes_on_the_results": {"notes": ["By Löwdin's projections, Sb's valence shell holds 1.56 s and 4.37 p electrons, of which the p orbital along the axis of Vzz holds 1.48 electrons, and the two across it 1.44 each on average. These counts move charge from anions to cations, so they compare only between sites with like neighbours, and to about 0.03 electron. In our tests an imbalance of under 0.2 electron followed the gradient poorly. In a few test crystals an s electron was worth about −19 mm/s of shift, and a p electron +1."]}, "run_times": {"this_property": ["r²SCAN+rVV10 single point with electric field gradients (12 atoms, 108 k-points): 10 s on 16 vCPUs (AMD EPYC).", "r²SCAN+rVV10 single point (12 atoms, 108 k-points): 23 s on 16 vCPUs (Intel Xeon).", "Together these used 8.8 vCPU-minutes."]}}